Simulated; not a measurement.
{"formula": "Mg4ZnO5", "space_group": "C2/m", "property": "point defect", "of": {"defect": "N on O's site", "site": ["O", "4i", 0.3974, 0, 0.1022]}, "method": {"name": "r²SCAN supercell at one k-point, searched from several starting structures in PBEsol, relaxed in VASP, given its energies by single points in our DFT code, corrected for its size, and set against HSE06's band edges", "program": "VASP 6.6.1 for the supercells' structures, with our DFT code for their energies, our DFT code for the band edges and the permittivity, and pydefect 0.10.1 for the correction", "known_error": "Twenty-four acceptors' levels were 0.26 eV from measured ones on average, and mostly too deep; formation energies were 0.5 eV off for Schottky and Frenkel pairs, nearly all in halides, and a like calculation of neutral oxygen vacancies was 0.8 eV off. All those tests but the oxygen vacancies' had VASP's energies for the supercells, and not our DFT code's. The cells weren't relaxed again in our DFT code, which would usually change the energies only slightly. A capture's relaxation and emission peak are more sensitive to that."}, "notes": ["N₂ and O₂ are taken as no richer than at 1000 K and 1 bar, and all else is at 0 K.", "Each charge's spin was chosen at a k-point that splits degenerate levels, and in PBEsol unless another came close there, so a higher one may be the true one. Only the nearest neighbours are listed, so longer bonds may be left out. HSE06 often makes so wide a gap too narrow, by a few tenths of an eV or, in the widest, by over 2 eV, so levels may lie further from one edge or both than is given, and one just inside the true gap may be missed. The edges' error also passes into the formation energies of charged states, and of those with a shallow or localised carrier.", "The remaining notes are on the crystal's structure and ground state.", "The gap in r²SCAN is typically 20 to 30% too narrow, by our tests."], "structure": {"cell": {"a": 9.89, "b": 2.984, "c": 7.304, "beta": 119.53}, "sites": [["Mg", "4i", 0.2017, 0, 0.7996], ["Mg", "4i", 0.4016, 0, 0.602], ["Zn", "2a", 0, 0, 0], ["O", "2c", 0, 0, 0.5], ["O", "4i", 0.2013, 0, 0.303], ["O", "4i", 0.3974, 0, 0.1022]], "relaxed_in": "r²SCAN", "starting_structure": "a calculated one from the Alexandria database"}, "values": {"host_band_gap_eV": 5.4, "stable_charges": null, "transition_levels": [{"charges": "+1/0", "above_valence_band_eV": null, "below_conduction_band_eV": null}, {"charges": "0/-1", "above_valence_band_eV": 2.14, "below_conduction_band_eV": 3.26}], "formation_energy_with_fermi_level_at_valence_band_top_eV": {"+1": null, "0": 3.32, "-1": 5.46}, "formation_energy_with_fermi_level_in_mid_gap_eV": 2.76, "growth_for_these_energies": {"favours_the_defect": "most", "chemical_potentials_from_elements_at_0_K_eV": {"N": -1.03, "O": -3.27}, "in_equilibrium_with": ["the phases into which the crystal would decompose, in its place", "N₂ gas at 1000 K and 1 bar", "elemental Zn", "solid ZnO from the Materials Project"]}, "unpaired_electrons": {"+1": null, "0": 1, "-1": 0}, "capture_of_a_carrier": {"charge_before": 0, "captures": "electron", "zero_phonon_line_eV": 3.26, "relaxation_energy_eV": 1.1, "mean_phonon_energy_meV": 67, "huang_rhys_factor": null, "classical_barrier_to_nonradiative_capture_eV": null, "emission_peak_if_radiative_eV": 2.16, "emission_width_at_300_K_eV": 0.69}}, "ground_state": {"method": "r²SCAN", "program": "our DFT code", "energy_above_hull_meV_per_atom": 18, "magnetic_order": "none"}, "notes_on_the_results": {"notes": ["Charges from +1 to −1 were calculated, in a supercell of 100 atoms whose images lie 9.9 Å apart. There, at one mean-value k-point, away from Γ, VASP relaxed eleven defect structures with PBEsol, and then, with r²SCAN, the best at each charge that the defect held. A relaxation stops, often at its first step in the second functional, once it is predicted to gain under 4 meV more in the first or 8 meV in the second, and that gain is counted. One that runs out of steps may have up to 50 meV left. The size correction (after Kumagai and Oba) uses a static permittivity of 11.5 to 12.3 by axis. Of three sites it is on the one that is lowest at a charge of −1, by 0.28 and 0.65 eV in PBEsol. Its other charges were started only there, and on another site its levels may differ.", "Aligned by the mean electrostatic potential, HSE06's valence-band top lies 0.93 eV below r²SCAN's, and its conduction-band bottom 0.14 eV above r²SCAN's, whose gap is 4.33 eV with the supercell's settings. Unless it is said below, a deep level stays put while those edges move, so its depth changes by that edge's shift.", "The formation energies and levels are from single points in our DFT code with r²SCAN, at the same k-point, on the structures that VASP relaxed: the perfect cell's and the defect's at charges of +1, 0 and −1. The elements' energies are our DFT code's too, as the chemical potentials are. The structures, the spins, the orbitals that decide which states count and the relaxation that follows a capture are VASP's. So are r²SCAN's own gap and band edges above.", "At a charge of −1, it has 2 Zn at 2.00 Å and 4 Mg at 2.08 Å, where O had 4 Mg at 2.10 Å and 2 Zn at 2.14 Å. At a charge of 0, with one unpaired electron and 55% of the atoms' spin on one N, it has 2 Zn at 2.07 Å and 4 Mg at 2.13 to 2.18 Å, where O had 4 Mg at 2.10 Å and 2 Zn at 2.14 Å. At a charge of +1, with two unpaired electrons and 50% of the atoms' spin on one N, it has 2 Zn at 2.09 Å and 4 Mg at 2.16 to 2.28 Å, where O had 4 Mg at 2.10 Å and 2 Zn at 2.14 Å.", "These energies put the crystal 18 meV per atom above its competing phases of other formulas, which is within the functional's error, so it is taken as level with them, which narrows the chemical potentials' range or fixes them.", "At a charge of 0 the defect can capture an electron from the conduction-band bottom, which frees 3.26 eV. The atoms then move, by 1.5 amu^½ Å in mass-weighted distance, and give 1.10 eV to phonons, so the emission peaks at 2.16 eV. Of that relaxation, 0.44 eV is the correction for the cell's size, mostly for the ions' polarisation beyond it. The motion and its forces are only those within the cell. By the forces that set off that motion, the phonons' mean energy is 67 meV. That makes the band 0.64 eV wide at half its height in the cold, and 0.69 eV at 300 K. The classical barrier to capture and the Huang–Rhys factor are too sensitive to the small forces that were left on the initial structure to be given. Any error in HSE06's gap passes into these energies. Stiff modes rule the phonons' mean energy, so a Huang–Rhys factor made from it would be a lower bound. In our tests in GaN, this method's emission peaks were 0.15 to 0.9 eV too low.", "This method gives each carrier all of its band edge's move from r²SCAN to HSE06, or none of it, though a carrier may really take a part. Carriers that several atoms near the defect share are given none, which may leave the calculated state too low at a charge of +1 and 0. So the energy at a charge of +1 turns on that, and isn't settled. That leaves the list of stable charges and the level (+1/0) unsettled.", "With two or more holes, this defect may have a lower structure than the search found, since the atoms around it can then bond or move in more ways than were tried. So the values that this is likeliest to change aren't given, and the others are for the structures that were found."]}, "run_times": {"this_property": ["Our DFT code, r²SCAN single point, 5 runs: from 5 s (10 atoms, 108 k-points) to 1.8 min (100 atoms, 1 k-point, spin-polarised, charged cell) on 4 vCPUs (Intel Xeon), summing to 5.1 min.", "Our DFT code, HSE06 single point with band energies (10 atoms, 81 k-points, bands at 4 k-points): 25 s on 16 vCPUs (AMD EPYC).", "Our DFT code, r²SCAN single point with band energies (10 atoms, 225 k-points, bands at 4 k-points): 6 s on 4 vCPUs (AMD EPYC 9R45).", "Our DFT code, r²SCAN DFPT Γ-point phonons, permittivity and Born charges with their ground state (10 atoms, 108 k-points, further k-points of its own for the field's response): 68 s on 4 vCPUs (Intel Xeon Platinum 8488C).", "pydefect, finite-size charge corrections, 13 runs: 2 to 4 s each on 4 vCPUs (AMD EPYC), summing to 35 s.", "Its runs, timed or not, include those on the perfect crystal, and any on an element, but not those behind its hull of competing phases."]}}